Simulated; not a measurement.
{"step": "PtF6* → PtF5* + F*", "covered_by": "CH3*, 6 in the cell, or 3.8 a nm²", "face": "PtSi(011)", "about": "Part of a network of reactions for the thermal atomic layer deposition of PtSi on itself. The slab was cut from the crystal at rev-vdW-DF2's lattice (a = 5.657, b = 3.626, c = 5.967 Å), and is 8.2 Å thick, with its lowest 50% of atoms held and Si outermost. In rev-vdW-DF2 it had the lowest surface energy of 37 endings of 9 low-index faces that aren't polar, each in its smallest cell, at chemical potentials midway between those of the film's equilibria with its two neighbouring solids. In rev-vdW-DF2's tests of this slab with Cl, CO and an adatom, a finer k-mesh than the energies' moved an energy of adsorption by up to 0.02 eV (1.4%), and more held layers by 0.11 eV (9.7%), where the percentages are of those energies' mean size.", "method": "Plane-wave PAW DFT in our DFT code. rev-vdW-DF2 made the structures and vibrations, from starts that learned potentials proposed, and r²SCAN+rVV10, optB88-vdW and RPBE are single points on those structures. optB88-vdW is close kin to rev-vdW-DF2, so their agreement shows little. RPBE has no dispersion, so it binds large fragments too weakly, to the slab and to each other. A star marks what is adsorbed. Energies are electronic, with no zero-point energy unless they say so. PET-MAD ran with D3 dispersion. The slab is Pt48Si48, with its lowest 48 atoms held, in a cell of 1.58 nm² by 25 Å, with a dipole correction. Its k-mesh is 2×2 shifted for structures and 2×2 shifted for energies, which are extrapolated from a Gaussian smearing of 0.2 eV. Each energy had a search for lower electronic states. rev-vdW-DF2's also tested for a magnet, and the other methods have spin only where it found one. In a bond or a structure the slab's atoms are marked (s) and the layer's (l), and z is from the slab's highest atom under the layer alone. Atoms count as bonded within 1.22 times the sum of their covalent radii plus 0.1 Å, and hollows of different stacking aren't told apart. Wavenumbers are with the slab held still, so by the reduced mass the stretch of a bond to one of its atoms is too low, by up to about half where that atom is much the lighter. The layer is held still too, so the stretch of a heavy atom's bond to one of its light atoms can be several times too low. The layer's copies are spectators, and whatever the equation names is added to them. Every structure has that same count, which stay whole on the slab but are arranged anew, and its energy is taken against the layer alone, as its own search arranged it, which needn't be the lowest way. What is added can squeeze the spectators into the rest of a small cell, which can cost more than on a wide face at this coverage. Only a metal atom that is added, bare or in a complex, may bond to spectators, and not if one of its ligands is their like. Any other bond to one counts as another species, and so as another step. Whether such a layer would form, or last at a process's temperature, isn't tested here. Each reactant and product is at its lowest found, in a cell of its own with the whole layer. But PtF6* was sought by landing the free molecule, so a lower form may lie behind a barrier. A path may pass through such a form, and the values still count from the given one.", "the_layer_alone_in_rev-vdW-DF2": {"copies_by_their_bonds": {"C to 1 Si": 6}}, "search": "The learned potential PET-MAD began 18 scans and 40 guesses with the bonds half made, tried tops in 64 further arrangements of the spectators, and refined the lowest. DFT tried 2 of its lowest paths, and a lower one may exist. Moves between sites, of the spectators too, are taken to be faster than the step.", "known_errors": ["Against 15 barriers of small molecules on Ru, Rh, Ir and NiAl, derived from measurements (three are those of functionals that match molecular beams, one of them RPBE), the mean absolute error was 0.41 eV (46% of the mean size) in rev-vdW-DF2, 0.50 (55%) in r²SCAN+rVV10, 0.35 (39%) in optB88-vdW and 0.16 (18%) in RPBE. On average rev-vdW-DF2 put the 7 from the gas 0.56 eV (77%) too low, the 5 splittings on the surface 0.29 eV (31%) too low and the 3 recombinations 0.28 eV (22%) too high. In rev-vdW-DF2, 29 differences between them of over 0.2 eV (0.87 on average) were 58% off, and 86% had the right sign. So rev-vdW-DF2 missed our pass mark (0.2 eV and 25%, with differences under 50% off and 85% right in sign). RPBE met it. Trends between faces are barely tested. No measured case had a halogen, a precursor or a large ligand, or was on Mo or a silicide.", "In all 26 whole reactions that were checked against tabulated enthalpies (of metal halides, carbonyls and RuO₄), all four methods put the way from the gaseous precursor to the film too far uphill, by a mean 1.6 to 1.9 eV a molecule (47% to 57% of the mean size). Their spread doesn't show this error, and how it's shared among the steps is unknown.", "That check is of clean faces. Among spectators only two values were checked, water's binding among O on Ru and CO's barrier to burning among O on Rh (with 0.44 of a layer, against the measured 0.5), and the mean absolute error was 0.18 eV (20% of the mean size) in rev-vdW-DF2, 0.33 (37%) in r²SCAN+rVV10, 0.18 (21%) in optB88-vdW and 0.27 (30%) in RPBE. These are too few for a pass.", "A lower arrangement may exist. A fragment that is no step's reactant has seldom had such a start.", "Of 161 random states and tops on covered faces, a search twice as long from another seed found one lower by over 0.1 eV for 29 (18%), by 1.12 eV at most, and only a higher one for 25. It found one for 1 of the 2 that had none.", "In 14 random cases with no spin in the narrower cells, VASP's r²SCAN+rVV10 gave the saddles' heights over their two ends within 0.008 eV of this program's on average (1.0% of their mean size), and 0.04 eV at worst."], "outcome": "On the lowest proposed path DFT found no saddle, and its start relaxed straight to the products. The top is no stationary point: DFT relaxed it with its reacting coordinates held where PET-MAD's path was highest, and with springs on any other bond within the adsorbate that was about to part.", "top_above_the_reactants_eV": {"covered": {"r²SCAN+rVV10": -0.14, "optB88-vdW": -0.13, "RPBE": 0.16}}, "top_above_the_free_molecule_eV": {"covered": {"r²SCAN+rVV10": -7.8, "optB88-vdW": -7.2, "RPBE": -5.88, "signs": "agree"}, "clean": {"rev-vdW-DF2": -6.39, "r²SCAN+rVV10": -7.18, "optB88-vdW": -6.61, "RPBE": -5.54}}, "rates": {"about": "By transition-state theory, at kT/h over the highest in free energy of the top and the two sides, with no tunnelling, diffusion or count of equivalent paths. Where two fragments meet, a constant is per site, and is to be multiplied by both coverages. The adsorbate's atoms vibrate harmonically on a rigid slab, with imaginary modes and those under 50 cm⁻¹ raised to that, which understates the entropy of what is loosely bound. They leave out the layer's own vibrations and the entropy of its arrangements. The products apart have no energy here, so no rise to them is counted.", "°C": [200, 300, 400], "forward": {"rev-vdW-DF2_zero_point_change_to_the_top_eV": -0.03, "rev-vdW-DF2_prefactor_over_the_top_at_300_°C_per_s": "5.1e+12", "log10_rate_constant_per_s": {"rev-vdW-DF2": [13.0, 13.1, 13.1], "r²SCAN+rVV10": [13.0, 13.1, 13.1], "optB88-vdW": [13.0, 13.1, 13.1], "RPBE": [11.2, 11.5, 11.7], "range": [1.8, 1.6, 1.4], "range_without_RPBE": [0.0, 0.0, 0.0]}}, "from_the_gas": {"about": "Of an ideal gas that is trapped at every collision, and then either leaves or takes this step, on 15 sites a nm². It assumes a free way to where the path begins, which may be a ready hole in the layer, so the real chance may be orders of magnitude lower.", "collisions_per_site_and_s_at_10_Pa": [4600.0, 4200.0, 3900.0], "log10_chance_per_collision_if_the_way_in_is_free": {"rev-vdW-DF2": [0.0, 0.0, 0.0], "r²SCAN+rVV10": [0.0, 0.0, 0.0], "optB88-vdW": [0.0, 0.0, 0.0], "RPBE": [0.0, 0.0, 0.0], "range": [0.0, 0.0, 0.0], "range_without_RPBE": [0.0, 0.0, 0.0]}}}, "in_rev-vdW-DF2": {"apart": {"PtF6*": "F to 1 Si (×2)"}, "along_the_path": {"top": {"eV_against_the_top_on_the_structures_mesh": 0.0, "parting_Pt1–F7_Å": 2.38, "bonded": "F to 1 Si (×2); F to 1 Pt"}, "after": {"eV_against_the_top_on_the_structures_mesh": -2.45, "parting_Pt1–F7_Å": 4.87, "bonded": "F to 1 Si (×3); F to 1 Pt"}}, "at_the_top": {"bonds_to_the_slab_Å": {"F3–Si(s)": [1.67], "F6–Pt(s)": [2.36], "F7–Si(s)": [1.65]}, "own_bonds_Å": {"Pt1–F2": 1.92, "Pt1–F3": 2.26, "Pt1–F4": 1.95, "Pt1–F5": 1.97, "Pt1–F6": 2.0}, "bader_charge_e": -2.29, "bader_charges_e": {"Pt1": 1.61, "F2": -0.55, "F3": -0.82, "F4": -0.54, "F5": -0.54, "F6": -0.62, "F7": -0.83}, "work_function_eV": {"the_layer_alone": 4.23, "with_it": 5.73}, "moment_of_the_cell_μB": 0.62, "wavenumbers_cm-1": "93i 25 34 52 60 97 121 141 161 173 189 195 219 247 276 463 483 490 526 545 594", "to_the_nearest_spectators_Å": ["F4–H(l) 2.38", "F3–H(l) 2.85", "F6–C(l) 2.91"], "structure_Å": "Pt1 0.00 0.00 2.59; F2 -0.87 1.00 3.97; F3 0.49 1.93 1.53; F4 -0.66 -1.72 3.24; F5 1.83 0.42 3.18; F6 0.87 -1.00 1.09; F7 -2.11 -0.28 1.52; Si(s) 0.37 2.16 -0.12; Pt(s) 0.18 -0.14 -1.00; Si(s) -2.13 -0.42 -0.12; H(l) -2.29 -3.08 2.18; H(l) 1.01 4.64 2.25; C(l) 2.50 -3.28 1.87"}}, "notes": ["Past the top further bonds part, to give PtF4* + 2 F*, so the path doesn't end at the equation's products.", "Where a top lies below the reactants or the products, the barrier is only the rise to the higher of those."], "doubts": ["The barrier to getting through the layer from the gas has no estimate here, and may be what limits this step.", "Some of these results are doubtful; see the notes after them."], "notes_on_the_results": {"doubts": ["In rev-vdW-DF2 2 of 5 starts of PtF6* didn't stay as they were. The lowest of those became PtF4* + 2 F*, 2.10 eV below the given state, which may be short-lived.", "On PET-MAD 6 of 56 starts of PtF6* broke up, so it may split where it reaches the slab, as most of those starts put it in a ready hole in the layer. Its state is only the lowest that stayed whole."]}, "run_times": ["a search for a fragment's layers with the learned potential PET-MAD (176 atoms): 6,573 s on 16 vCPUs (AMD EPYC).", "anneals by molecular dynamics, and relaxations with a learned potential, and not DFT (120 atoms): 118 s on one shared H100.", "relaxations with a learned potential, and not DFT (120 atoms): 1 s on one shared H100.", "rev-vdW-DF2 relaxation of a slab in our DFT code, 4 runs (120 atoms): 216 to 423 s each on 16 vCPUs (AMD EPYC).", "rev-vdW-DF2 single point on a slab in our DFT code, with a search for lower electronic states, 3 runs (120 to 127 atoms): 105 to 922 s each on 16 vCPUs (AMD EPYC, Intel Xeon).", "a search for a fragment's poses with the learned potential PET-MAD (103 atoms): 960 s on 16 vCPUs (AMD EPYC).", "a search for a step's saddles with the learned potential PET-MAD, 2 runs (103 to 127 atoms): 1,946 to 2,039 s each on 16 vCPUs (Intel Xeon).", "a search for a fragment's poses among spectators with the learned potential PET-MAD (127 atoms): 547 s on 16 vCPUs (Intel Xeon).", "rev-vdW-DF2 search for a saddle and its ends in our DFT code, with the learned potential PET-MAD choosing the steps (127 atoms): 5,254 s on 16 vCPUs (Intel Xeon).", "r²SCAN+rVV10 single point on a slab in our DFT code, with a search for lower electronic states, 2 runs (120 to 127 atoms): 239 to 782 s each on 16 vCPUs (AMD EPYC, Intel Xeon).", "optB88-vdW single point on a slab in our DFT code, with a search for lower electronic states, 2 runs (120 to 127 atoms): 70 to 297 s each on 16 vCPUs (AMD EPYC).", "RPBE single point on a slab in our DFT code, with a search for lower electronic states, 2 runs (120 to 127 atoms): 45 to 399 s each on 16 vCPUs (AMD EPYC, Intel Xeon).", "rev-vdW-DF2 force constants of an adsorbate by finite differences in our DFT code, 2 runs (127 atoms): 959 to 1,771 s each on 16 vCPUs (Intel Xeon)."]}